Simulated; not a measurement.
{"material": "amorphous SiO₂/largely crystalline HfO₂ with an oxide layer of 75% B and 25% In", "family": "dipole layers between amorphous silica and largely crystalline hafnia", "design": {"dopant": "B", "codopant": "In", "share": 25}, "added_cations_1e14_per_cm2": {"B": 5.44, "In": 1.81}, "method": "Learned potentials made this structure. NEP89 quenched the two films, and PET-MAD relaxed them, and then, with every mass set to 25 u, melted the middle of the stack at 5000 K, held it at 3200 K for 4.5 ps, cooled it to 1400 K in 9 ps and then to 100 K, and relaxed it. r²SCAN at 500 eV (PAW, Γ point, dipole correction) then relaxed it for up to 12 steps, towards 0.12 eV/Å. Atoms tagged 0 stayed where the potentials put them, and those tagged 2 moved as one body. The undoped stacks' and crystalline oxides' values were calculated beforehand in the DFT code, with the same PAW files. A threshold shift is the vacuum step of a blank, which is the same stack with a layer of HfO₂, less this stack's.", "check_against_measurements": "This method missed its check: for six elements, differences between mean shifts were 0.32 V off, where 0.25 was allowed and predicting no change gives 0.44. That supports a large change's direction, and not its size. The other quantities are unchecked. No measured shift was compared for B. No measured shift was compared for In.", "limits": "There is no silicon channel, gate metal or fixed charge, and the layer was put at the interface by hand. The potentials have no explicit long-range electrostatics. PET-MAD's energies favour large dipoles more than r²SCAN's do, so it probably exaggerates differences between layers. The slab's free faces can set its gap. The melt's height is fixed by an assumed volume for each oxide, which the added thickness mostly repeats.", "note": "This is one small glass. Its step scatters from glass to glass by 0.6 to 1.2 V, depending on the layer, so only the mean of many is a prediction. A state's shares are as the DFT code divides it among the atoms, and another division would give other shares.", "zero_of_the_shifts": "The blank only adds HfO₂ to HfO₂, which should shift nothing, yet its vacuum step lies 0.26 ± 0.05 V from that of the stack with no layer, for an unknown cause. So the zero of these shifts is unsure by about that much, and those from the blank were mostly more negative than the measured ones. This layer's mean shift is negative from the blank and positive from the stack with no layer, so the calculation doesn't show which way it moves a threshold.", "threshold_shift_of_all_cells_V": {"mean": -0.153, "standard_error": 0.076, "cells": 126, "mean_from_the_stack_with_no_layer": 0.111}, "r2SCAN": {"vacuum_step_hafnia_less_silica_eV": -2.115, "slab_gap_eV": 3.895, "highest_filled_state_shares": {"O": 0.96, "Si": 0.03, "Hf": 0.0, "B": 0.0, "In": 0.01}, "lowest_empty_state_shares": {"O": 0.49, "Si": 0.0, "Hf": 0.51, "B": 0.0, "In": 0.0}, "threshold_shift_V": 0.441, "largest_force_left_eV_per_angstrom": 1.207, "dopants": {"B": {"effective_coordination_number": 2.98, "oxygen_bond_angstrom": 1.377, "share_of_its_oxygens_on_Si": 0.17, "share_of_its_oxygens_on_Hf": 0.83}, "In": {"effective_coordination_number": 4.04, "oxygen_bond_angstrom": 2.054, "share_of_its_oxygens_on_Si": 0.56, "share_of_its_oxygens_on_Hf": 0.44}}, "Si_O_Si_bridges": 43, "oxygens_on_one_Si": 10, "O_O_bonds": 0}, "structure_from_the_learned_potentials": {"cell_angstrom": [10.5, 10.5, 29.0], "elements": "O O O Si O O O Si Si Si O O O O Si O O O O O O O O O O Si Si O O O Si Si O Si O O Si O O O Si Si Si O Si O O Si O O O O O O O O Si O Si O O Si Si O Si O Si Si O Si O O O Hf O O Hf O O Hf O O O Hf O O Hf Hf Hf O O Hf Hf O O O Hf Hf O O O O O O O Hf O Hf Hf Hf O O O O O O O Hf O O Hf O O Hf O Hf O O O Hf Hf O Hf O O O O O O O O Hf Hf O O O O O B O O O O B O O In B B O In B O B", "tags": "10011101101011011000001010011010111000100000101001110010001011000011011122122111111212222111221121222212211112121222111122112111111121211222212111111111111111111111", "positions_angstrom": [[8.606, 9.931, 11.999], [8.244, 7.063, 5.278], [1.873, 1.411, 7.097], [2.363, 1.927, 14.328], [2.25, 5.032, 12.346], [2.416, 6.267, 10.212], [1.326, 9.439, 7.366], [7.972, 5.288, 11.281], [10.14, 2.732, 9.756], [7.905, 9.722, 8.573], [6.688, 1.143, 11.816], [9.821, 8.393, 6.556], [9.401, 5.946, 11.494], [2.281, 2.42, 12.783], [4.308, 3.884, 6.486], [4.126, 7.526, 17.541], [5.911, 2.87, 10.03], [9.495, 9.501, 8.903], [7.973, 9.884, 5.363], [5.726, 4.216, 5.763], [7.394, 2.097, 5.63], [3.8, 10.243, 7.591], [0.794, 10.496, 11.754], [7.485, 3.846, 7.68], [7.471, 5.649, 9.733], [7.238, 3.66, 6.067], [0.405, 1.994, 6.846], [0.126, 4.044, 13.028], [7.824, 3.658, 11.566], [1.698, 5.361, 7.833], [4.575, 8.323, 12.574], [2.68, 9.256, 8.214], [3.922, 4.271, 10.607], [1.88, 9.309, 11.386], [1.001, 3.202, 10.594], [7.784, 0.582, 7.693], [1.443, 4.853, 6.303], [3.001, 4.612, 5.792], [5.466, 3.303, 12.685], [8.394, 4.509, 5.288], [8.338, 4.94, 8.538], [3.43, 1.327, 7.487], [1.965, 6.646, 8.772], [0.536, 7.417, 8.829], [7.046, 10.094, 11.491], [4.382, 4.26, 8.09], [9.403, 4.13, 9.465], [0.031, 8.687, 7.959], [7.431, 8.528, 7.535], [2.286, 9.535, 9.795], [3.354, 9.322, 12.14], [4.632, 8.101, 14.18], [0.649, 3.451, 6.21], [0.347, 5.81, 5.499], [7.014, 9.799, 9.89], [4.195, 2.248, 6.399], [9.213, 5.822, 5.814], [9.158, 5.789, 7.441], [6.459, 2.74, 11.565], [9.852, 1.128, 5.966], [4.314, 6.795, 11.918], [1.402, 3.582, 12.122], [8.248, 0.815, 6.139], [3.086, 7.684, 8.154], [8.273, 8.459, 6.12], [10.147, 2.132, 8.242], [3.395, 5.629, 11.285], [4.495, 3.316, 9.417], [3.798, 1.894, 8.959], [9.788, 0.584, 11.951], [1.191, 7.954, 11.85], [5.984, 9.037, 12.125], [9.164, 0.994, 21.446], [5.24, 9.831, 22.147], [6.855, 7.418, 17.685], [3.966, 2.688, 23.344], [5.439, 6.152, 21.834], [6.018, 9.664, 17.459], [9.49, 7.869, 20.9], [9.236, 0.456, 17.827], [0.838, 1.121, 17.58], [8.079, 7.076, 14.306], [3.817, 0.863, 18.366], [2.86, 7.714, 23.091], [1.018, 4.62, 18.273], [1.072, 4.364, 21.651], [5.333, 2.618, 21.804], [7.794, 0.952, 22.982], [0.402, 6.361, 21.634], [9.652, 6.8, 16.832], [5.486, 5.414, 15.844], [9.384, 8.204, 15.313], [2.62, 4.367, 22.954], [3.42, 9.669, 23.539], [8.812, 3.624, 21.115], [7.244, 6.821, 20.789], [0.001, 2.562, 21.911], [5.324, 5.775, 17.738], [6.039, 8.1, 22.636], [6.888, 5.939, 23.332], [3.826, 4.272, 21.309], [6.354, 4.337, 21.427], [4.71, 0.208, 15.432], [8.754, 9.473, 22.945], [1.165, 8.309, 22.181], [3.491, 7.833, 19.486], [5.672, 2.578, 19.708], [2.696, 4.452, 19.598], [7.55, 3.367, 19.492], [8.015, 7.573, 22.506], [8.803, 9.674, 16.448], [9.162, 2.621, 23.464], [7.958, 4.611, 14.245], [1.489, 2.697, 23.516], [1.59, 6.123, 23.395], [1.144, 0.706, 21.976], [5.197, 9.441, 20.045], [8.303, 6.964, 19.147], [9.87, 5.673, 19.674], [4.864, 6.234, 19.773], [10.251, 9.802, 21.383], [3.893, 7.742, 21.433], [6.071, 2.167, 15.594], [2.029, 0.714, 19.184], [6.177, 0.008, 23.722], [0.483, 3.0, 17.002], [2.245, 9.325, 19.7], [7.664, 1.465, 18.602], [7.968, 9.073, 18.811], [5.64, 0.575, 19.012], [9.445, 3.124, 14.404], [7.044, 5.953, 12.485], [7.926, 4.265, 22.83], [7.218, 5.094, 18.589], [6.457, 0.89, 21.418], [2.06, 6.367, 20.097], [10.089, 4.573, 15.94], [6.687, 2.704, 23.312], [9.318, 5.998, 22.842], [3.843, 0.892, 21.468], [4.045, 5.98, 23.353], [4.319, 8.89, 15.936], [2.719, 1.088, 23.115], [1.768, 2.57, 19.942], [1.223, 2.766, 15.146], [9.595, 1.512, 13.286], [9.336, 2.111, 16.255], [9.546, 3.511, 18.609], [10.287, 4.632, 18.896], [10.342, 10.368, 19.459], [0.355, 9.256, 14.57], [3.81, 2.345, 14.949], [9.485, 1.562, 10.661], [6.924, 8.772, 17.938], [2.043, 0.378, 14.398], [2.364, 9.039, 15.838], [5.779, 3.933, 14.566], [1.576, 9.715, 14.947], [4.911, 1.532, 15.356], [3.839, 4.439, 18.066], [0.423, 6.341, 12.705], [10.186, 5.916, 15.894], [0.212, 6.566, 14.788], [7.701, 5.923, 13.702]]}, "structure_after_r2SCAN": {"cell_angstrom": [10.5, 10.5, 29.0], "elements": "O O O Si O O O Si Si Si O O O O Si O O O O O O O O O O Si Si O O O Si Si O Si O O Si O O O Si Si Si O Si O O Si O O O O O O O O Si O Si O O Si Si O Si O Si Si O Si O O O Hf O O Hf O O Hf O O O Hf O O Hf Hf Hf O O Hf Hf O O O Hf Hf O O O O O O O Hf O Hf Hf Hf O O O O O O O Hf O O Hf O O Hf O Hf O O O Hf Hf O Hf O O O O O O O O Hf Hf O O O O O B O O O O B O O In B B O In B O B", "tags": "10011101101011011000001010011010111000100000101001110010001011000011011122122111111212222111221121222212211112121222111122112111111121211222212111111111111111111111", "positions_angstrom": [[8.544, 9.875, 11.94], [8.244, 7.063, 5.278], [1.873, 1.411, 7.097], [3.003, 1.997, 14.257], [2.201, 4.937, 12.318], [2.423, 6.286, 10.226], [1.326, 9.439, 7.366], [8.01, 5.269, 11.268], [10.115, 2.697, 9.768], [7.905, 9.722, 8.573], [6.614, 1.126, 11.75], [9.821, 8.393, 6.556], [9.487, 5.775, 11.515], [2.518, 2.407, 12.743], [4.308, 3.884, 6.486], [4.525, 7.559, 17.332], [5.976, 2.878, 9.881], [9.495, 9.501, 8.903], [7.973, 9.884, 5.363], [5.726, 4.216, 5.763], [7.394, 2.097, 5.63], [3.8, 10.243, 7.591], [0.746, 10.483, 11.74], [7.485, 3.846, 7.68], [7.493, 5.656, 9.741], [7.238, 3.66, 6.067], [0.405, 1.994, 6.846], [0.153, 3.762, 13.182], [7.829, 3.637, 11.591], [1.698, 5.361, 7.833], [4.536, 8.285, 12.57], [2.68, 9.256, 8.214], [3.884, 4.24, 10.556], [1.815, 9.271, 11.382], [0.965, 3.087, 10.664], [7.784, 0.582, 7.693], [1.443, 4.853, 6.303], [3.001, 4.612, 5.792], [5.423, 3.427, 12.394], [8.394, 4.509, 5.288], [8.338, 4.94, 8.538], [3.43, 1.327, 7.487], [1.965, 6.646, 8.772], [0.536, 7.417, 8.829], [6.992, 10.063, 11.45], [4.382, 4.26, 8.09], [9.397, 4.109, 9.467], [0.031, 8.687, 7.959], [7.431, 8.528, 7.535], [2.262, 9.521, 9.798], [3.283, 9.236, 12.145], [4.693, 8.197, 14.187], [0.649, 3.451, 6.21], [0.347, 5.81, 5.499], [6.97, 9.792, 9.851], [4.195, 2.248, 6.399], [9.213, 5.822, 5.814], [9.158, 5.789, 7.441], [6.467, 2.718, 11.419], [9.852, 1.128, 5.966], [4.262, 6.706, 12.017], [1.4, 3.429, 12.204], [8.248, 0.815, 6.139], [3.086, 7.684, 8.154], [8.273, 8.459, 6.12], [10.147, 2.132, 8.242], [3.362, 5.566, 11.286], [4.505, 3.309, 9.389], [3.798, 1.894, 8.959], [9.718, 0.531, 11.9], [1.062, 7.953, 11.858], [5.911, 9.004, 12.036], [9.4, 0.801, 21.193], [5.476, 9.638, 21.894], [7.186, 7.297, 17.441], [4.202, 2.495, 23.092], [5.676, 5.959, 21.581], [6.457, 9.573, 17.281], [9.744, 7.679, 20.651], [9.617, 0.47, 17.595], [1.174, 0.995, 17.212], [8.486, 7.268, 14.039], [4.277, 0.548, 18.0], [3.096, 7.521, 22.838], [1.301, 4.54, 18.05], [1.308, 4.171, 21.398], [5.57, 2.425, 21.551], [8.03, 0.759, 22.73], [0.638, 6.168, 21.381], [9.814, 6.632, 16.732], [5.65, 5.497, 15.538], [9.822, 8.16, 15.228], [2.856, 4.174, 22.701], [3.657, 9.476, 23.286], [9.044, 3.428, 20.892], [7.487, 6.582, 20.541], [0.237, 2.37, 21.658], [5.596, 5.745, 17.448], [6.275, 7.907, 22.383], [7.124, 5.746, 23.079], [4.062, 4.078, 21.056], [6.59, 4.144, 21.174], [5.716, 0.224, 15.084], [8.99, 9.28, 22.692], [1.401, 8.116, 21.928], [3.765, 7.749, 19.238], [5.937, 2.404, 19.458], [3.112, 4.435, 19.233], [7.822, 3.231, 19.241], [8.251, 7.38, 22.253], [9.154, 9.477, 16.474], [9.398, 2.428, 23.211], [8.09, 4.859, 14.201], [1.725, 2.504, 23.264], [1.826, 5.93, 23.142], [1.38, 0.512, 21.723], [5.442, 9.223, 19.816], [8.587, 6.776, 18.902], [10.115, 5.462, 19.479], [4.987, 5.963, 19.494], [10.487, 9.609, 21.13], [4.129, 7.548, 21.18], [6.968, 2.35, 14.76], [2.417, 0.559, 18.731], [6.413, -0.184, 23.469], [0.924, 2.949, 16.734], [2.511, 9.215, 19.448], [7.956, 1.348, 18.356], [8.189, 8.856, 18.796], [6.028, 0.392, 18.874], [9.086, 2.956, 14.355], [7.124, 6.061, 12.432], [8.162, 4.072, 22.577], [7.469, 4.922, 18.296], [6.693, 0.697, 21.165], [2.305, 6.255, 19.843], [10.201, 4.38, 15.816], [6.923, 2.511, 23.06], [9.554, 5.804, 22.589], [4.079, 0.699, 21.216], [4.281, 5.787, 23.1], [4.781, 9.12, 15.897], [2.955, 0.895, 22.862], [2.324, 2.468, 19.358], [2.267, 2.961, 15.341], [9.499, 1.391, 13.255], [9.71, 1.96, 16.035], [9.91, 3.266, 18.496], [10.6, 4.432, 18.716], [10.678, 10.351, 19.22], [0.892, 9.264, 14.778], [4.649, 2.236, 14.5], [9.402, 1.52, 10.621], [7.284, 8.622, 17.802], [2.487, 0.488, 14.393], [2.861, 9.467, 16.124], [5.952, 4.163, 14.15], [2.045, 9.909, 15.106], [5.843, 1.519, 14.783], [4.144, 4.341, 17.638], [0.497, 6.231, 12.69], [10.347, 5.727, 15.807], [0.499, 6.413, 14.778], [7.921, 6.106, 13.591]]}, "run_times": ["melt and quench of 2 cells with the learned potential PET-MAD, 64 runs (164 atoms): 2,029 to 5,369 s each on 4 vCPUs (AMD EPYC, Intel Xeon).", "r²SCAN relaxation, 127 runs (164 atoms): 110 to 740 s each on 16 vCPUs (AMD EPYC, Intel Xeon).", "HSE06 single point, 4 runs (164 atoms): 589 to 679 s each on 16 vCPUs (AMD EPYC)."]}